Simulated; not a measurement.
{"formula": "Li2PbZrF8", "space_group": "I-4", "property": "relaxed structure and formation energy", "method": {"name": "r²SCAN", "program": "dft", "known_error": "On oxides and halides in our tests, it missed measured formation enthalpies by 0.07 eV per atom and volumes by 1% on average. Its competing phases and elements may have used any of our builds. Put on one zero, their energies agreed within 0.13 meV per atom in nine of ten, but about one magnetic run in fifty ended in another state."}, "notes": ["A learned potential took the relaxation's first steps, and DFT finished it. No distortion of lower symmetry was looked for, except any that an order of spins or orbitals brings, so the crystal may be unstable against one.", "The values with spin–orbit coupling rest on a further run, with no atom moved. All the others leave it out. In our tests on four compounds of Pb, formation energies lay 0.12 eV per atom below measured enthalpies on average without the coupling, and 0.03 below with it.", "The hull is built from a list of measured and predicted phases of these elements, in the same method. Most of those were relaxed by a learned potential and then loosely by DFT, which in a few left the potential's cell as it was.", "In our tests the cohesive energies of 22 transition metals missed by 0.4 eV per atom on average, and a compound carries its elements' errors in proportion.", "Without spin–orbit coupling, which lowers free atoms of Tl, Pb, Bi and Po, the cohesive energy is too high.", "A label such as Li1 counts that element's sites, in the structure's order.", "The formation energy is relative to bcc Li, fcc Pb, ω-Zr (lower in r²SCAN than its usual form) and F₂ molecules.", "Our list of phases has no other structure of this formula, so none was compared.", "The gap of a halide in r²SCAN is typically 25 to 35% too narrow, by our tests.", "With spin–orbit coupling a gap in r²SCAN is usually too narrow, so it needn't be nearer the real one than the gap without."], "structure": {"cell": {"a": 5.179, "c": 11.165}, "sites": [["Li", "2a", 0, 0, 0], ["Li", "2c", 0, 0.5, 0.25], ["Pb", "2b", 0, 0, 0.5], ["Zr", "2d", 0, 0.5, 0.75], ["F", "8g", 0.1268, 0.2825, 0.9067], ["F", "8g", 0.1855, 0.7876, 0.311]], "relaxed_in": "r²SCAN", "before_relaxation": {"source": "a calculated one, made by putting other elements into a structure from the Materials Project or the Crystallography Open Database and relaxing it with the learned potential PET-OMat", "space_group": "I-4", "cell": {"a": 5.254, "c": 11.28}, "sites": [["Li", "2a", 0, 0, 0], ["Li", "2c", 0, 0.5, 0.25], ["Pb", "2b", 0, 0, 0.5], ["Zr", "2d", 0, 0.5, 0.75], ["F", "8g", 0.1287, 0.2843, 0.9069], ["F", "8g", 0.1896, 0.7871, 0.3108]]}}, "values": {"formation_energy_eV_per_atom": -3.404, "energy_above_hull_meV_per_atom": 11, "cohesive_energy_eV_per_atom": 4.96, "band_gap_eV": 5.54, "gap_is_direct": false, "least_direct_gap_eV": 5.64, "density_g_per_cm3": 5.15, "volume_Å3_per_atom": 12.48, "magnetic_order": "none", "formation_energy_with_spin_orbit_eV_per_atom": -3.372, "band_gap_with_spin_orbit_eV": 5.38, "least_direct_gap_with_spin_orbit_eV": 5.47, "dimensions_of_bonding": 3, "is_polar": false, "nearest_neighbours_Å": {"Li–F": 1.9, "Zr–F": 2.08, "Pb–F": 2.47}, "neighbours": {"Li1": "4 F at 1.91 Å [LiF₄ tetrahedron, angles 107 to 114°]", "Li2": "4 F at 1.90 Å [LiF₄, with angles of 97 and 138°]", "Pb": "8 F (4 at 2.47 and 4 at 2.57 Å) [PbF₈ triangular dodecahedron]", "Zr": "8 F (4 at 2.08 and 4 at 2.18 Å) [ZrF₈ triangular dodecahedron]", "F1": "1 Li at 1.91 Å, 1 Zr at 2.18 Å and 1 Pb at 2.47 Å", "F2": "1 Li at 1.90 Å, 1 Zr at 2.08 Å and 1 Pb at 2.57 Å"}, "shortest_distances_of_other_pairs_Å": {"Li–Pb": 3.66, "Li–Zr": 3.66, "Li–Li": 3.81, "Pb–Zr": 3.81}, "lowest_mixture_of_other_formulas": [{"formula": "Li4ZrF8", "space_group": "Pnma", "share_of_atoms": 0.542, "formation_energy_eV_per_atom": -3.538, "structure_is_from": "the Materials Project"}, {"formula": "Pb5Zr3F22", "space_group": "P2_12_12", "share_of_atoms": 0.312, "formation_energy_eV_per_atom": -3.34, "structure_is_by_analogy": true}, {"formula": "Pb3ZrF10", "space_group": "Cmcm", "share_of_atoms": 0.146, "formation_energy_eV_per_atom": -3.12, "structure_is_from": "the Materials Project"}], "energy_above_that_mixture_meV_per_atom": 11}, "notes_on_the_results": {"notes": ["Through its 4 F, each Li shares corners with 4 Pb and 4 Zr. Through its 8 F, Pb shares edges with 4 Zr, and corners with 8 Li. Through its 8 F, Zr shares edges with 4 Pb, and corners with 8 Li.", "No moments survive from a start with parallel spins.", "The band gap is indirect, from the zone-boundary point k = (0, 0, 1) to the zone-boundary point k = (0.5, 0.5, 0). The least direct gap lies at a point near k = (0.27, 0.5, 0). Here k is in the reciprocal axes of the conventional cell."]}, "run_times": {"relaxation_and_ground_state": ["r²SCAN single point, 3 runs (12 atoms): from 11 s (75 k-points, spin-polarised) to 14 s (245 k-points) on 4 vCPUs (Intel Xeon), summing to 36 s.", "r²SCAN relaxation (12 atoms, 75 k-points, 5 steps): 12 s on 4 vCPUs (Intel Xeon).", "r²SCAN single point with band energies, 3 runs (12 atoms, 75 k-points): from 11 s (bands at 18 k-points) to 21 s (bands at 15 k-points) on 4 vCPUs (Intel Xeon), summing to 52 s.", "r²SCAN+SOC single point with band energies (12 atoms, 36 k-points, bands at 11 k-points): 21 s on 4 vCPUs (Intel Xeon).", "r²SCAN+SOC single point with band energies (12 atoms, 36 k-points, with a search for the band edges over many further k-points): 11 s on 16 vCPUs (Intel Xeon).", "Together these used 11 vCPU-minutes."]}}